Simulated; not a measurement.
{"formula": "SrCaCu2Si2", "space_group": "P-3m1", "property": "relaxed structure and formation energy", "method": {"name": "r²SCAN", "program": "dft", "known_error": "On alloys and other crystals with few anions or none in our tests, it missed measured formation enthalpies by 0.05 eV per atom and volumes by 1.5% on average. Its competing phases and elements may have used any of our builds. Put on one zero, their energies agreed within 0.13 meV per atom in nine of ten, but about one magnetic run in fifty ended in another state."}, "notes": ["A learned potential took the relaxation's first steps, and DFT finished it. No distortion of lower symmetry was looked for, except any that an order of spins or orbitals brings, so the crystal may be unstable against one.", "The hull is built from a list of measured and predicted phases of these elements, in the same method. Most of those were relaxed by a learned potential and then loosely by DFT, which in a few left the potential's cell as it was.", "In our tests the cohesive energies of 22 transition metals missed by 0.4 eV per atom on average, and a compound carries its elements' errors in proportion.", "The states at the Fermi level are averaged over about 0.1 eV.", "The formation energy is relative to fcc Sr (ferromagnetic in r²SCAN, unlike the real metal; the moments lower that metal by about 8 meV per Sr atom), fcc Ca, fcc Cu and diamond Si.", "Our list of phases has no other structure of this formula, so none was compared."], "structure": {"cell": {"a": 4.045, "c": 9.033}, "sites": [["Sr", "1a", 0, 0, 0], ["Ca", "1b", 0, 0, 0.5], ["Cu", "2d", "1/3", "2/3", 0.2629], ["Si", "2d", "1/3", "2/3", 0.7401]], "relaxed_in": "r²SCAN", "before_relaxation": {"source": "a calculated one from the Alexandria database", "space_group": "P-3m1", "cell": {"a": 4.075, "c": 9.022}, "sites": [["Sr", "1a", 0, 0, 0], ["Ca", "1b", 0, 0, 0.5], ["Cu", "2d", "1/3", "2/3", 0.2633], ["Si", "2d", "1/3", "2/3", 0.7402]]}}, "values": {"formation_energy_eV_per_atom": -0.4, "energy_above_hull_meV_per_atom": 30, "cohesive_energy_eV_per_atom": 3.9, "band_gap_eV": 0.0, "states_at_fermi_level_per_eV_per_atom": 0.7, "unenhanced_sommerfeld_coefficient_mJ_per_K2_per_mol_of_atoms": 1.65, "density_g_per_cm3": 4.03, "volume_Å3_per_atom": 21.34, "magnetic_order": "none", "dimensions_of_bonding": 3, "is_polar": false, "nearest_neighbours_Å": {"Cu–Si": 2.34, "Ca–Cu": 3.17, "Sr–Si": 3.31}, "neighbours": {"Sr": "6 Si at 3.31 Å, 6 Cu at 3.33 Å and 6 Sr at 4.05 Å", "Ca": "6 Cu at 3.17 Å and 6 Si at 3.19 Å", "Cu": "3 Si at 2.34 Å, 3 Ca at 3.17 Å and 3 Sr at 3.33 Å", "Si": "3 Cu at 2.34 Å, 3 Ca at 3.19 Å and 3 Sr at 3.31 Å"}, "lowest_mixture_of_other_formulas": [{"formula": "Sr2Cu3Si2", "space_group": "R-3m", "share_of_atoms": 0.449, "formation_energy_eV_per_atom": -0.369, "structure_is_from": "our own calculations"}, {"formula": "Ca2CuSi3", "space_group": "Fmmm", "share_of_atoms": 0.231, "formation_energy_eV_per_atom": -0.568, "structure_is_by_analogy": true}, {"formula": "CaCu2Si", "space_group": "P6_3/mmc", "share_of_atoms": 0.205, "formation_energy_eV_per_atom": -0.344, "structure_is_from": "Alexandria"}, {"formula": "SrCaSi", "space_group": "Pnma", "share_of_atoms": 0.115, "formation_energy_eV_per_atom": -0.547, "structure_is_from": "the Materials Project"}], "energy_above_that_mixture_meV_per_atom": 30}, "notes_on_the_results": {"notes": ["Weak moments appear on a coarse mesh of k-points, but not on the finest."]}, "run_times": {"relaxation_and_ground_state": ["The learned potential PET-MAD, first guess at the structure, which DFT may not use (6 atoms): 18 s on 4 vCPUs (AMD EPYC).", "r²SCAN single point, 14 runs: from 6 s (6 atoms, 243 k-points, light settings) to 31 s (12 atoms, 150 k-points, spin-polarised, light settings) on 4 vCPUs (AMD EPYC), summing to 3.9 min.", "r²SCAN single point, 2 runs (12 atoms, 200 k-points, spin-polarised, light settings): 13 to 16 s each on 16 vCPUs (AMD EPYC).", "r²SCAN relaxation, 3 runs (6 atoms): from 9 s (405 k-points, spin-polarised, 4 steps) to 16 s (882 k-points, spin-polarised, 5 steps) on 16 vCPUs (AMD EPYC), summing to 35 s.", "r²SCAN single point with band energies (6 atoms, 450 k-points, bands at 202 k-points): 21 s on 4 vCPUs (AMD EPYC).", "Together these used 35 vCPU-minutes."]}}